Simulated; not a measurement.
{"formula": "CsBi3Se5", "space_group": "Pnma", "property": "the gap and the moments in HISS, a hybrid with two range separations", "method": {"name": "a middle-range hybrid, starting from the crystal as relaxed in r²SCAN+rVV10", "program": "dft", "run_in": "HISS", "in_general": "HISS has exact exchange only at middle range (Lucero et al., 2012). Spin–orbit coupling and zero-point motion are left out. Allowing for those, in our tests it usually beat HSE06 in main-group semiconductors above 1.5 eV (tetrahedral ones mostly within 0.3), copper and silver halides, and wide-gap ionic crystals, though there it stays too narrow. Narrower gaps were too wide, and transition-metal oxides' by up to 3 eV. The DFT code gives the levels and the moments, and our own scripts find the band edges among them.", "caveats": ["Spin–orbit coupling, which is left out, may narrow or close this gap. In our tests on 266 insulators with bismuth, pooled over methods from PBE and r²SCAN to hybrids and G₀W₀, it took 0.45 eV off the gap in the median, and up to 1.7.", "The authors of HISS fitted its three parameters partly to the band gaps of a small set of solids, and this crystal may have been among them."]}, "notes": ["The DFT code calculated the crystal as relaxed in r²SCAN+rVV10, with no atom moved, in HISS, which has exact exchange only at middle range, on PBE: at most 36%, where two electrons are 0.8 Å apart, and none where they meet or are far apart."], "structure": {"cell": {"a": 22.584, "b": 4.148, "c": 12.421}, "sites": [["Cs", "4c", 0.2124, 0.25, 0.0108], ["Bi", "4c", 0.0252, 0.25, 0.1369], ["Bi", "4c", 0.1237, 0.25, 0.6968], ["Bi", "4c", 0.4254, 0.25, 0.9078], ["Se", "4c", 0.0623, 0.25, 0.9151], ["Se", "4c", 0.1558, 0.25, 0.4733], ["Se", "4c", 0.3004, 0.25, 0.2541], ["Se", "4c", 0.387, 0.25, 0.695], ["Se", "4c", 0.4805, 0.25, 0.1392]], "relaxed_in": "r²SCAN+rVV10", "starting_structure": "a measured one from the Crystallography Open Database"}, "values": {"band_gap_by_HISS_in_eV": 1.67, "excess_of_the_least_direct_gap_over_the_band_gap_by_HISS_in_eV": 0.13}, "notes_on_the_results": {"notes": ["Band gap (HISS): 1.67 eV, indirect, from a point near k = (0, 0.17, 0.24) to the zone-boundary point k = (0, 0, 0.5). At their nearest, the two edges' k-points lie 0.30 Å⁻¹ apart. The least direct gap is 1.80 eV, at the zone-boundary point k = (0.5, 0, 0.5). Spin–orbit coupling, which is left out, may narrow or close this gap. In our tests on 266 insulators with bismuth, pooled over methods from PBE and r²SCAN to hybrids and G₀W₀, it took 0.45 eV off the gap in the median, and up to 1.7. r²SCAN+rVV10's own gap is 1.25 eV, and its least direct gap is 1.38 eV. Here k is in the reciprocal axes of the conventional cell."]}, "run_times": {"this_calculation": ["HISS single point with band energies (36 atoms, 6 k-points, bands at 8 k-points): 13 min on 32 vCPUs (AMD EPYC)."]}}